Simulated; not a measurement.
{"formula": "AgFe3(SO4)2(OH)6", "space_group": "R-3m", "property": "band gap", "method": {"name": "HSE06, without phonons or spin–orbit coupling", "program": "dft", "known_error": "In our tests on 44 magnetic insulators of 3d metals, HSE06 missed the measured gap, mostly an edge of absorption, by 0.7 eV on average, and was usually too wide."}, "notes": ["Whether the gap is direct is judged in the zone of the magnetic cell, which is twice as large as the crystal's primitive cell and folds its bands.", "Excitations within a partly filled d shell can absorb light far below this gap.", "The remaining notes are on the crystal's structure and ground state.", "r²SCAN+U can choose the wrong magnetic order, or give one to a crystal that really has none."], "caution": "The crystal's structure or ground state is in some doubt; see the notes after the results.", "values": {"band_gap_eV": 3.51, "gap_type": "indirect", "least_direct_gap_eV": 3.56, "sizes_of_the_largest_moments_within_atomic_spheres_μB": {"Fe": 4.09}}, "structure": {"cell": {"a": 7.374, "c": 16.433}, "sites": [["Ag", "3a", 0, 0, 0], ["Fe", "9d", 0.5, 0, 0.5], ["H", "18h", 0.1377, 0.8623, 0.5571], ["S", "6c", 0, 0, 0.3132], ["O", "6c", 0, 0, 0.4025], ["O", "18h", 0.1097, 0.8903, 0.7166], ["O", "18h", 0.1252, 0.8748, 0.1325]], "relaxed_in": "r²SCAN+U (U = 2.5 eV on Fe)", "starting_structure": "a measured one from the Crystallography Open Database"}, "ground_state": {"method": "r²SCAN+U", "program": "dft", "energy_above_hull_meV_per_atom": 0, "band_gap_eV": 2.3, "magnetic_order": "antiferromagnetic"}, "notes_on_the_results": {"notes": ["The remaining notes are on the crystal's structure and ground state.", "A non-collinear magnetic order, of which none was calculated, is likely to be lower.", "In its magnetic order, a distortion shifts atoms by up to 0.06 Å, which is averaged out in the structure that is given."]}, "run_times": {"this_property": ["HSE06 single point with band energies (52 atoms, 18 k-points, bands at 7 k-points, spin-polarised): 2.2 min on 32 vCPUs (AMD EPYC)."]}}